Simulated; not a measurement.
{"film": "amorphous InGaZnO₄ (cooled at 3 K/ps)", "atoms_in_a_cell": {"In": 24, "Ga": 24, "Zn": 24, "O": 96}, "method": "Plane-wave PAW calculations in our DFT code, on periodic amorphous cells of about 72 metal atoms, which a learned potential quenched and r²SCAN relaxed. The other methods are single points there, and the nuclei are at rest. DD-PBE0 has 1/ε∞ of exact exchange, and HISS is a double range-separated hybrid. DD-RSH-CAM has Thomas and Fermi's range here, counting the d shells, which isn't fitted to ε(q) as the published method's is. In the gaps that share is 0.275 and that range 1.29 Å⁻¹, while for ε∞ DD-PBE0's share is 1.11 over r²SCAN's ε∞ of the cell. The structures are from the one k-point (¼, ¼, ¼), and the levels and masses from a 2×2×2 mesh that includes Γ. Permittivities are by perturbation theory, with the field on a shifted 2×2×2 mesh. The middle of the smooth cutoff is at 540 eV, or 510 in the hybrids and 570 in TASK, and the ageing's trials were at 330.", "film's_making": "The film is modelled by 8 cubic, periodic and stoichiometric cells of 168 atoms, with no surface and no hydrogen of their own. A learned potential cooled each from a melt, at 3 K/ps from 1,900 to 700 K, at no pressure. r²SCAN relaxed the cells to zero pressure, though a cube keeps a shear stress of about 1 GPa, and aged them: it put a vacancy (neutral, and +2) or a proton at each O, or a hydride beside each metal atom, relaxed, undid that and relaxed again, and kept any form that was over 0.04 eV lower with no O–O or metal–metal bond. A wider search can still find lower ones. A sputtered or ALD film isn't made so, and its structure may differ.", "definitions": "The gap is from the highest filled level to the lowest empty one. The former is a localised tail state, so it isn't a Tauc gap. An edge's zero is the electrostatic potential within 0.5 Å of the O nuclei, less the free atom's, as a mean. It depends on the PAW datasets, so only changes between films in one method mean anything. Those aren't band offsets, since the zero moves with O's neighbours, as a core level does. The mass is the mean of three at the conduction band's minimum, with no carriers. The ions' part is harmonic and at fixed strain, and one soft mode can raise it greatly, so a film's is its cells' median. A metal atom is bonded to each O within 2.65 Å for In, 2.4 for Ga and 2.5 for Zn. The number of atoms that a state is spread over is the inverse of the sum of their shares' squares. Bragg strength is the mean of the three largest |⟨exp(ik·r)⟩|², and crystal-like atoms are counted by Steinhardt's q₆, each for the more ordered of the cations and the anions. A cell that passed 0.35 or 25% was dropped.", "known_errors": "In one cell of InGaZnO₄, Γ alone gave gaps within 0.05 eV (1.1%) of this mesh's in r²SCAN, TASK, HSE06, PBE0, DD-RSH-CAM and G₀W₀, and finer meshes raised r²SCAN's ε∞ by 0.4%. G₀W₀'s gap there, at Γ, was 21% wider from HSE06 than from r²SCAN. Before any ageing, eight cells of InGaZnO₄ that were three times as large had mean gaps at Γ 11 ± 4% narrower in r²SCAN and 7 ± 2% in HSE06 than eight of this size (with standard errors). So the gap isn't converged in size, probably since a larger cell holds a deeper tail state. In r²SCAN those cells were 1.3 ± 0.8% denser, and their mean bonds 0.1 to 0.2% longer. For ten cells drawn at random across the films, r²SCAN in VASP (at 600 eV, with its own PAW datasets) gave gaps at Γ 1.2 to 2.7% narrower than our DFT code's, and pressures of 0.8 to 1.1 GPa, which our DFT code's stiffnesses turn into 0.8 to 1.2% more volume. With harder datasets, at 750 eV and Γ alone, one of them had −0.6 GPa.", "lab_check": "Against measured films, r²SCAN's densities of InGaZnO₄, In₂O₃ and Ga₂O₃ were 2.3% off and the peaks of six bond lengths 0.9% (root mean squares), within our bars of 5 and 2%. Ten measured gaps, of eight compositions from In:Ga:Zn 1:0:1 to Ga₂O₃, were compared with the nearest of ours. On average HSE06's were 21% too narrow, which misses our bar of 15%, r²SCAN's 56%, TASK's 25% and those of G₀W₀ on r²SCAN 6%, while HISS's were 8% too wide, DD-PBE0's 9% and DD-RSH-CAM's 34%. A measured gap is an extrapolated onset, which leaves out the tail states that set these. HSE06's changes with composition were off by 18% of the measured changes (0.14 eV), within our bar of 50%. With no bar set, for InGaZnO₄ and Ga₂O₃ the root of DD-PBE0's ε∞ was 3 to 5% under the refractive index at 620 to 980 nm, and that ε∞ with the ions' part was 1 and 10% over the static permittivity. The masses and edges weren't checked.", "cell": 1, "structure_in_r²SCAN": {"cube's_side_Å": 12.8569, "positions_Å": ["In 0.396 0.236 2.321", "In 6.706 12.395 5.881", "In 5.569 0.574 1.122", "In 7.002 10.647 8.939", "In 11.119 10.166 1.498", "In 7.760 5.211 2.427", "In 12.503 7.035 5.475", "In 3.046 2.585 3.107", "In 10.355 9.936 11.006", "In 1.217 9.148 2.803", "In 2.526 12.754 5.184", "In 7.744 4.483 7.497", "In 11.889 10.592 4.713", "In 4.501 0.320 8.538", "In 7.922 0.976 8.367", "In 7.210 8.905 11.603", "In 12.747 12.056 11.301", "In 1.034 4.934 8.114", "In 4.169 6.728 3.007", "In 0.373 2.631 10.656", "In 11.314 2.165 7.860", "In 8.071 2.969 0.242", "In 3.433 3.435 10.663", "In 4.437 10.942 3.223", "Ga 12.336 11.275 8.109", "Ga 7.238 0.411 11.152", "Ga 2.555 1.182 0.247", "Ga 7.431 2.194 3.456", "Ga 3.978 6.891 6.743", "Ga 10.865 5.319 2.506", "Ga 6.873 7.777 7.007", "Ga 0.198 5.400 11.247", "Ga 4.890 11.453 11.599", "Ga 9.632 7.379 0.171", "Ga 10.208 1.585 10.893", "Ga 2.986 6.346 12.340", "Ga 7.683 9.993 4.675", "Ga 8.721 7.415 9.421", "Ga 4.676 4.062 0.989", "Ga 5.141 6.342 9.898", "Ga 5.419 2.293 5.755", "Ga 1.255 5.699 3.120", "Ga 12.422 0.612 5.486", "Ga 4.773 10.024 6.261", "Ga 6.797 8.124 2.204", "Ga 1.640 9.852 6.055", "Ga 1.665 8.387 8.419", "Ga 2.296 11.050 9.940", "Zn 4.105 8.832 10.732", "Zn 4.354 9.008 0.982", "Zn 1.364 0.920 8.135", "Zn 10.456 2.456 2.340", "Zn 12.715 3.751 4.774", "Zn 9.838 4.693 10.214", "Zn 9.733 12.091 6.425", "Zn 10.230 0.006 0.553", "Zn 9.919 8.970 7.001", "Zn 0.350 3.577 1.190", "Zn 0.559 8.832 11.965", "Zn 4.545 3.951 8.044", "Zn 12.822 6.843 0.875", "Zn 6.838 3.493 10.462", "Zn 9.724 2.472 5.462", "Zn 9.707 7.968 3.837", "Zn 9.591 12.644 3.403", "Zn 7.540 10.948 1.343", "Zn 3.059 4.430 5.466", "Zn 2.411 11.141 0.351", "Zn 11.726 7.405 9.507", "Zn 7.253 5.839 12.251", "Zn 6.124 5.334 4.976", "Zn 9.429 5.861 5.579", "O 1.542 4.519 10.159", "O 7.199 1.726 1.720", "O 12.346 6.268 3.519", "O 6.382 12.778 9.579", "O 5.349 11.155 7.554", "O 5.263 8.295 6.241", "O 0.085 8.759 1.087", "O 6.507 12.120 12.394", "O 4.250 5.984 5.104", "O 11.495 11.172 9.729", "O 6.049 11.778 2.255", "O 11.215 11.381 12.557", "O 1.155 6.820 11.995", "O 10.188 8.312 8.784", "O 7.499 2.923 8.784", "O 9.483 6.041 3.564", "O 3.817 2.344 8.930", "O 3.615 4.590 12.405", "O 5.048 8.798 2.810", "O 0.796 11.521 5.553", "O 1.152 12.689 0.346", "O 8.446 11.682 4.802", "O 12.823 11.036 2.724", "O 2.814 10.210 2.035", "O 11.593 5.571 10.175", "O 10.843 9.382 3.419", "O 2.199 1.982 11.494", "O 11.788 8.447 11.128", "O 0.726 9.869 7.710", "O 8.065 8.954 3.249", "O 7.316 8.415 8.693", "O 9.579 1.209 7.040", "O 8.096 9.042 6.187", "O 10.535 2.912 9.650", "O 0.453 2.689 8.482", "O 5.895 1.070 7.094", "O 3.726 2.591 5.098", "O 9.775 9.174 0.253", "O 8.018 6.857 1.027", "O 0.053 5.174 6.266", "O 5.913 10.700 4.881", "O 10.504 7.499 5.749", "O 6.652 9.284 0.699", "O 2.867 0.269 7.166", "O 12.372 0.260 7.366", "O 9.455 4.123 6.351", "O 8.656 5.666 8.955", "O 6.363 1.225 4.579", "O 5.830 3.913 6.553", "O 2.542 8.110 6.798", "O 0.904 1.053 4.285", "O 6.305 6.535 3.140", "O 3.954 4.564 2.590", "O 1.356 10.528 11.521", "O 8.863 0.519 10.256", "O 1.039 12.237 9.352", "O 9.286 11.628 1.773", "O 4.176 2.223 1.197", "O 2.826 9.398 9.379", "O 9.643 1.658 12.630", "O 11.022 10.601 6.770", "O 9.197 1.739 3.792", "O 8.053 11.868 7.513", "O 7.492 6.208 6.195", "O 5.273 6.543 8.080", "O 3.253 10.503 5.326", "O 0.480 8.903 4.893", "O 0.559 6.983 8.599", "O 1.115 5.357 1.359", "O 11.758 2.395 5.751", "O 5.694 9.992 10.524", "O 3.513 0.059 3.412", "O 3.883 10.018 12.311", "O 1.544 2.071 1.687", "O 6.462 4.477 0.738", "O 3.782 12.077 10.210", "O 3.560 6.977 10.651", "O 8.338 4.361 11.495", "O 11.284 0.778 2.031", "O 5.194 4.479 9.940", "O 12.629 3.875 12.223", "O 6.231 7.044 11.182", "O 8.383 10.300 10.572", "O 11.866 3.754 2.817", "O 1.662 4.166 4.102", "O 7.066 3.921 3.938", "O 8.862 7.421 11.295", "O 6.611 2.030 11.768", "O 3.830 7.145 0.872", "O 9.344 3.972 1.725", "O 11.011 12.522 4.795", "O 2.161 7.283 3.374", "O 10.953 6.325 0.916", "O 11.969 1.059 10.976", "O 3.001 5.080 7.329", "O 3.867 12.663 0.089"], "greatest_shear_stress_from_being_held_cubic_GPa": 1.2}, "network_in_r²SCAN": {"percent_of_atoms_by_their_number_of_bonds": {"In": {"4": 4, "5": 46, "6": 50}, "Ga": {"4": 62, "5": 38}, "Zn": {"4": 75, "5": 25}, "O": {"3": 48, "4": 52}}, "bonds'_quartiles_Å": {"In–O": [2.104, 2.157, 2.232], "Ga–O": [1.84, 1.868, 1.913], "Zn–O": [1.946, 1.987, 2.051]}, "percent_of_linked_polyhedra_that_share": {"a corner": 80, "an edge": 20, "a face": 0}, "radius_of_a_cell's_widest_void_to_the_nuclei_Å": 2.5, "Bragg_strength": 0.15, "percent_of_crystal-like_atoms": 1, "mean_Bader_charges_e": {"In": 1.95, "Ga": 1.94, "Zn": 1.31, "O": -1.3}}, "edge_states_in_HSE06": {"highest_filled": {"atoms_that_it_is_spread_over": 14, "percent_on": {"In": 2, "Ga": 1, "Zn": 11, "O": 85}}, "lowest_empty": {"atoms_that_it_is_spread_over": 136, "percent_on": {"In": 23, "Ga": 12, "Zn": 14, "O": 51}}}, "warnings_on_these_values": ["permittivities: soft_polar_mode"], "values": {"gap, in eV": {"r²SCAN": 1.43, "TASK": 2.4, "HSE06": 2.54, "HISS": 3.46, "DD-PBE0": 3.48, "DD-RSH-CAM": 4.24, "G₀W₀ on r²SCAN": 2.98}, "valence edge against a reference at the O atoms, in eV": {"r²SCAN": -10.2, "TASK": -10.7, "HSE06": -11.03, "HISS": -12.04, "DD-PBE0": -11.62, "DD-RSH-CAM": -12.4}, "conduction edge against a reference at the O atoms, in eV": {"r²SCAN": -8.77, "TASK": -8.31, "HSE06": -8.49, "HISS": -8.59, "DD-PBE0": -8.14, "DD-RSH-CAM": -8.16}, "electron's effective mass, in m₀": {"r²SCAN": 0.235, "TASK": 0.294, "HSE06": 0.262}, "optical permittivity ε∞": {"r²SCAN": 4.05, "DD-PBE0": 3.64}, "ions' part of the static permittivity": {"r²SCAN": 9.4}, "density, in g/cm³": {"r²SCAN": 5.89}, "mean In–O bond, in Å": {"r²SCAN": 2.176}, "mean Ga–O bond, in Å": {"r²SCAN": 1.898}, "mean Zn–O bond, in Å": {"r²SCAN": 2.011}, "mean number of bonds of In": {"r²SCAN": 5.46}, "mean number of bonds of Ga": {"r²SCAN": 4.38}, "mean number of bonds of Zn": {"r²SCAN": 4.25}, "mean number of bonds of O": {"r²SCAN": 3.52}}, "ageing_in_r²SCAN": {"trials": 496, "of_which_lowered_the_cell": 1, "lower_forms_taken": 1, "each_cell's_fall_in_energy_eV": [0.05], "like_trials_afterwards_at_random_sites": 24, "falls_of_over_0.04_eV_in_those": []}, "note_on_the_runs": "A run of the ageing, or of its test, holds dozens to hundreds of relaxations, of which only the longest gives the steps and atoms below. A figure in a warning there is one run's.", "run_times": ["anneals by molecular dynamics, and relaxations with a learned potential, and not DFT, 35 runs (168 atoms): 156 to 1,033 s each on one shared H100.", "r²SCAN relaxation of the atoms and the volume, in our DFT code, 2 runs (168 atoms): 8 to 19 s each on one H200.", "r²SCAN relaxations that age the cell, in our DFT code, 2 runs (167 atoms): 345 to 1,210 s each on one H200.", "permittivities by perturbation theory, in r²SCAN and then DD-PBE0, in our DFT code (168 atoms): 158 s on one H200.", "single points in r²SCAN, TASK, HSE06, HISS, DD-PBE0, DD-RSH-CAM, with the search for lower states, in our DFT code (168 atoms): 179 s on one H200.", "G₀W₀ on r²SCAN, in our DFT code (168 atoms): 41 s on one H200.", "effective masses by perturbation theory, in r²SCAN, TASK and HSE06, in our DFT code (168 atoms): 21 s on one H200.", "r²SCAN relaxations that test the cell's ageing, in our DFT code (167 atoms): 95 s on one H200."]}